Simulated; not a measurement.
{"formula": "KTl2RhBr6", "space_group": "P2_1/c", "property": "relaxed structure and formation energy", "method": {"name": "r²SCAN+rVV10", "program": "our DFT code"}, "notes": ["The values with spin–orbit coupling rest on a further run, with no atom moved. All the others leave it out. In our tests on six compounds, our DFT code and VASP differed by 0.01 eV per atom on average in the coupling's effect on the formation energy.", "The hull is built from a list of measured and predicted phases of these elements, in the same method. Most of those were relaxed by a learned potential and then loosely by DFT, which in a few left the potential's cell as it was.", "In our tests the cohesive energies of 22 transition metals missed by 0.4 eV per atom on average, and a compound carries its elements' errors in proportion.", "Without spin–orbit coupling, which lowers free atoms of Tl, Pb, Bi and Po, the cohesive energy is too high.", "A label such as Br1 counts that element's sites, in the structure's order.", "The formation energy is relative to bcc K, hcp Tl, fcc Rh and solid Br₂.", "Our list of phases has no other structure of this formula, so none was compared.", "In our tests on compounds of Rh, Ir, Pd, Pt or Au with oxygen or a halogen, the gap in r²SCAN+rVV10 was typically 30 to 50% narrower than HSE06's, which may itself be too wide."], "structure": {"cell": {"a": 7.023, "b": 8.266, "c": 12.402, "beta": 120.86}, "sites": [["K", "2a", 0, 0, 0], ["Tl", "4e", 0.2022, 0.0855, 0.7524], ["Rh", "2d", 0.5, 0, 0.5], ["Br", "4e", 0.1658, 0.1506, 0.4674], ["Br", "4e", 0.2926, 0.7375, 0.4368], ["Br", "4e", 0.395, 0.0507, 0.2781]], "relaxed_in": "r²SCAN+rVV10", "before_relaxation": {"source": "a calculated one from the Alexandria database", "space_group": "P2_1/c", "cell": {"a": 7.381, "b": 8.375, "c": 12.883, "beta": 122.18}, "sites": [["K", "2a", 0, 0, 0], ["Tl", "4e", 0.2098, 0.07, 0.7419], ["Rh", "2d", 0.5, 0, 0.5], ["Br", "4e", 0.1844, 0.1567, 0.4706], ["Br", "4e", 0.2759, 0.7477, 0.4283], ["Br", "4e", 0.3936, 0.0607, 0.2832]]}}, "values": {"formation_energy_eV_per_atom": -0.969, "energy_above_hull_meV_per_atom": 39, "cohesive_energy_eV_per_atom": 3.0, "band_gap_eV": 1.48, "gap_is_direct": false, "least_direct_gap_eV": 1.61, "density_g_per_cm3": 5.54, "volume_Å3_per_atom": 30.9, "magnetic_order": "none", "formation_energy_with_spin_orbit_eV_per_atom": -0.933, "band_gap_with_spin_orbit_eV": 1.41, "least_direct_gap_with_spin_orbit_eV": 1.55, "dimensions_of_bonding": 3, "is_polar": false, "nearest_neighbours_Å": {"Rh–Br": 2.49, "K–Br": 3.16, "Tl–Br": 3.24}, "neighbours": {"K": "6 Br (2 at 3.16 and 4 at 3.22 Å) [KBr₆ octahedron, angles 78 to 102°]", "Tl": "8 Br at 3.24 to 3.87 Å [1 more Br at 4.17 Å]", "Rh": "6 Br (2 at 2.49 and 4 at 2.50 Å) [RhBr₆ octahedron]", "Br1": "1 Rh at 2.50 Å, 1 K at 3.22 Å and 3 Tl (1 at 3.27, 1 at 3.45 and 1 at 3.55 Å)", "Br2": "1 Rh at 2.50 Å, 1 K at 3.22 Å and 3 Tl (1 at 3.36, 1 at 3.37 and 1 at 3.87 Å)", "Br3": "1 Rh at 2.49 Å, 1 K at 3.16 Å and 2 Tl at 3.24 and 3.25 Å"}, "lowest_mixture_of_other_formulas": [{"formula": "Tl3Rh2Br9", "space_group": "P6_3/mmc", "share_of_atoms": 0.7, "formation_energy_eV_per_atom": -0.737, "structure_is_by_analogy": true}, {"formula": "KBr", "space_group": "Fm-3m", "share_of_atoms": 0.2, "formation_energy_eV_per_atom": -1.979, "structure_is_from": "the Materials Project"}, {"formula": "TlBr", "space_group": "Pm-3m", "share_of_atoms": 0.1, "formation_energy_eV_per_atom": -0.954, "structure_is_from": "the Materials Project"}], "energy_above_that_mixture_meV_per_atom": 39}, "notes_on_the_results": {"notes": ["DFT reaches this structure both by itself and after a learned potential has taken the relaxation's first steps. No distortion of lower symmetry was looked for, except any that an order of spins or orbitals brings, so the crystal may be unstable against one.", "Through its 8 Br, Tl shares a face with 1 Rh, edges with 4 Tl and 2 Rh, and corners with 6 Tl and 1 Rh. Through its 6 Br, Rh shares faces with 2 Tl, edges with 4 Tl, and corners with 2 Tl. That count leaves out K.", "No moments survive from a start with parallel spins.", "The band gap is indirect, from the zone-boundary point k = (0.5, 0, 0) to Γ. The least direct gap lies at Γ. Here k is in the reciprocal axes of the conventional cell."], "on_the_method": {"known_error": "On compounds with a large volume per atom in our tests, it missed measured formation enthalpies by 0.06 eV per atom and volumes by 1.7% on average. Its competing phases and elements may have used any of our builds. Put on one zero, their energies agreed within 0.13 meV per atom in nine of ten, but about one magnetic run in fifty ended in another state."}}, "run_times": {"relaxation_and_ground_state": ["The learned potential PET-MAD, first guess at the structure, which DFT may not use (20 atoms): 9 s on 4 vCPUs (Intel Xeon).", "Our DFT code, r²SCAN+rVV10 single point, 2 runs (20 atoms, spin-polarised): 12 s (18 k-points) and 14 s (24 k-points) on 16 vCPUs (Intel Xeon).", "Our DFT code, r²SCAN+rVV10 single point (20 atoms, 12 k-points): 9 s on 4 vCPUs (Intel Xeon).", "Our DFT code, r²SCAN+rVV10 relaxation, 3 runs (20 atoms): from 14 s (72 k-points, 2 steps) to 16 s (24 k-points, 7 steps) on 16 vCPUs (Intel Xeon), summing to 45 s.", "Our DFT code, r²SCAN+rVV10 single point with band energies, 2 runs (20 atoms, 24 k-points): 6 s (bands at 19 k-points) and 23 s (bands at 69 k-points) on 16 vCPUs.", "Our DFT code, r²SCAN+rVV10+SOC single point with band energies (20 atoms, 12 k-points, bands at 13 k-points): 28 s on 16 vCPUs (Intel Xeon).", "Together these used 35 vCPU-minutes."]}}